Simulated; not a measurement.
{"formula": "Ca2ZnSb2", "space_group": "Cmc2_1", "property": "infrared spectrum", "method": {"name": "r²SCAN+rVV10, from the harmonic vibrations at Γ and the Born charges, with the response to a field in r²SCAN", "program": "dft", "known_error": "In our tests of r²SCAN on 200 measured infrared and Raman lines of 41 crystals, half of the frequencies were within 1.6% and nine in ten within 7%, soft ones worst, but no intensity was compared with a measurement."}, "notes": ["By symmetry, the optical modes are 5A2, seen in Raman spectra alone; and 9A1 + 4B1 + 9B2, seen in both Raman and infrared spectra.", "Only a few kinds of bond are examined in naming a mode's motion, so it may also stretch others.", "The lines are at their harmonic, transverse frequencies. Stability away from Γ wasn't calculated. Intensities are areas, averaged over directions and for a mole of the formula as it's written. A relative one has the largest as 100, and is null where symmetry forbids the line. Brackets give the direction of the field that is absorbed. Only the main shares of the kinetic energy are given.", "The values leave out spin–orbit coupling.", "The remaining notes are on the crystal's structure and ground state.", "With spin–orbit coupling a gap in r²SCAN+rVV10 is usually too narrow, so it needn't be nearer the real one than the gap without."], "caution": "Some of these results are doubtful; see the notes after them.", "values": {"infrared_active_lines": 22, "strongest_line_cm-1": 170, "its_intensity_km_per_mol": 378, "total_intensity_km_per_mol": 1410, "highest_polar_longitudinal_frequency_cm-1": 246, "lines": [{"frequency_cm-1": 64, "symmetry": "A1 (∥ c)", "relative_intensity": 1, "raman_active": true, "kinetic_energy": "Sb 51%, Zn 42%"}, {"frequency_cm-1": 68, "symmetry": "B2 (∥ b)", "relative_intensity": 1, "raman_active": true, "kinetic_energy": "Sb 83%"}, {"frequency_cm-1": 70, "symmetry": "A2", "relative_intensity": null, "raman_active": true, "kinetic_energy": "Sb 63%, Zn 27%"}, {"frequency_cm-1": 74, "symmetry": "A1 (∥ c)", "relative_intensity": 0, "raman_active": true, "kinetic_energy": "Sb 70%, Ca 19%"}, {"frequency_cm-1": 82, "symmetry": "A1 (∥ c)", "relative_intensity": 23, "raman_active": true, "kinetic_energy": "Ca 81%, Sb 17%"}, {"frequency_cm-1": 88, "symmetry": "B2 (∥ b)", "relative_intensity": 0, "raman_active": true, "kinetic_energy": "Zn 57%, Sb 29%"}, {"frequency_cm-1": 95, "symmetry": "B1 (∥ a)", "relative_intensity": 0, "raman_active": true, "kinetic_energy": "Sb 80%"}, {"frequency_cm-1": 108, "symmetry": "A2", "relative_intensity": null, "raman_active": true, "kinetic_energy": "Sb 77%, Ca 16%"}, {"frequency_cm-1": 109, "symmetry": "A1 (∥ c)", "relative_intensity": 4, "raman_active": true, "kinetic_energy": "Sb 49%, Zn 37%", "motion": "stretches Zn–Sb"}, {"frequency_cm-1": 109, "symmetry": "B2 (∥ b)", "relative_intensity": 0, "raman_active": true, "kinetic_energy": "Ca 51%, Sb 25%, Zn 24%"}, {"frequency_cm-1": 125, "symmetry": "A1 (∥ c)", "relative_intensity": 7, "raman_active": true, "kinetic_energy": "Sb 77%, Zn 16%", "motion": "stretches Zn–Sb"}, {"frequency_cm-1": 126, "symmetry": "B2 (∥ b)", "relative_intensity": 2, "raman_active": true, "kinetic_energy": "Sb 71%, Ca 29%"}, {"frequency_cm-1": 138, "symmetry": "B2 (∥ b)", "relative_intensity": 2, "raman_active": true, "kinetic_energy": "Sb 77%, Zn 19%", "motion": "stretches Zn–Sb"}, {"frequency_cm-1": 138, "symmetry": "B1 (∥ a)", "relative_intensity": 0, "raman_active": true, "kinetic_energy": "Ca 67%, Zn 32%"}, {"frequency_cm-1": 140, "symmetry": "A1 (∥ c)", "relative_intensity": 32, "raman_active": true, "kinetic_energy": "Zn 43%, Ca 35%, Sb 22%", "motion": "stretches Zn–Sb"}, {"frequency_cm-1": 152, "symmetry": "A2", "relative_intensity": null, "raman_active": true, "kinetic_energy": "Ca 48%, Zn 28%, Sb 24%"}, {"frequency_cm-1": 160, "symmetry": "B2 (∥ b)", "relative_intensity": 23, "raman_active": true, "kinetic_energy": "Zn 71%, Sb 26%", "motion": "stretches Zn–Sb"}, {"frequency_cm-1": 170, "symmetry": "B2 (∥ b)", "relative_intensity": 100, "raman_active": true, "kinetic_energy": "Ca 76%, Sb 22%"}, {"frequency_cm-1": 171, "symmetry": "A2", "relative_intensity": null, "raman_active": true, "kinetic_energy": "Ca 67%, Sb 23%"}, {"frequency_cm-1": 179, "symmetry": "A1 (∥ c)", "relative_intensity": 3, "raman_active": true, "kinetic_energy": "Ca 80%, Sb 20%"}, {"frequency_cm-1": 179, "symmetry": "B1 (∥ a)", "relative_intensity": 96, "raman_active": true, "kinetic_energy": "Sb 36%, Zn 34%, Ca 30%", "motion": "stretches Zn–Sb"}, {"frequency_cm-1": 187, "symmetry": "A1 (∥ c)", "relative_intensity": 25, "raman_active": true, "kinetic_energy": "Ca 73%, Zn 15%"}, {"frequency_cm-1": 188, "symmetry": "A2", "relative_intensity": null, "raman_active": true, "kinetic_energy": "Ca 59%, Zn 28%", "motion": "stretches Zn–Sb"}, {"frequency_cm-1": 191, "symmetry": "A1 (∥ c)", "relative_intensity": 8, "raman_active": true, "kinetic_energy": "Ca 64%, Sb 20%, Zn 16%"}, {"frequency_cm-1": 203, "symmetry": "B2 (∥ b)", "relative_intensity": 5, "raman_active": true, "kinetic_energy": "Ca 98%"}, {"frequency_cm-1": 206, "symmetry": "B1 (∥ a)", "relative_intensity": 39, "raman_active": true, "kinetic_energy": "Ca 73%, Sb 20%"}, {"frequency_cm-1": 245, "symmetry": "B2 (∥ b)", "relative_intensity": 2, "raman_active": true, "kinetic_energy": "Ca 95%"}]}, "structure": {"cell": {"a": 4.513, "b": 16.926, "c": 7.263}, "sites": [["Ca", "4a", 0, 0.02, 0], ["Ca", "4a", 0, 0.2028, 0.3053], ["Zn", "4a", 0, 0.4088, 0.159], ["Sb", "4a", 0, 0.1689, 0.7519], ["Sb", "4a", 0, 0.4319, 0.7804]], "relaxed_in": "r²SCAN+rVV10", "starting_structure": "a calculated one from the Open Quantum Materials Database"}, "ground_state": {"method": "r²SCAN+rVV10", "program": "dft", "energy_above_hull_meV_per_atom": 0, "magnetic_order": "none"}, "notes_on_the_results": {"notes": ["The second strongest line, at 179 cm⁻¹, is 96% as strong as the strongest, so a small error could make them change places.", "The Born charges, as means over directions and each element's atoms, are 2.27 for Ca, 1.65 for Zn and −3.10 for Sb. A line's dipole needn't follow from the mean Born charges, since their principal values run from 1.36 to 3.48 for Ca.", "The remaining notes are on the crystal's structure and ground state.", "In r²SCAN+rVV10, a gap as narrow as this crystal's is often half the real one, or less."]}, "run_times": {"this_property": ["r²SCAN+rVV10 finite-difference Γ-point phonons with their ground state (10 atoms, 160 k-points): 86 s on 16 vCPUs (AMD EPYC).", "r²SCAN DFPT permittivity and Born charges with their ground state (10 atoms, 160 k-points, 630-point k-mesh for the density and further k-points of its own for the field's response): 2.9 min on 16 vCPUs (AMD EPYC).", "Together these used 69 vCPU-minutes."]}}